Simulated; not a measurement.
{"formula": "C6H6N2O3", "space_group": "P-1", "property": "effective masses", "method": {"name": "r²SCAN+rVV10 without spin–orbit coupling or phonons, as the bare bands' conductivity masses, averaged over each edge's carriers at 300 K", "program": "The DFT code and BoltzTraP2 26.3.1"}, "notes": ["A carrier's mass is the harmonic mean over directions.", "The distance to the next band is the least at one k-point, among the states within 0.1 eV of the edge.", "A density-of-states mass gives the effective density of states at 300 K, and can lie under the conductivity mass where a band isn't parabolic.", "Coordinates of k are in the reciprocal axes of the conventional cell.", "The remaining notes are on the crystal's structure and ground state.", "In a crystal of molecules, the gap in r²SCAN+rVV10 was typically 35 to 45% narrower than by G₀W₀ in our tests."], "structure": {"cell": {"a": 7.169, "b": 7.257, "c": 7.723, "alpha": 106.17, "beta": 103.65, "gamma": 115.61}, "sites": [["C", "2i", 0.0653, 0.1347, 0.3718], ["C", "2i", 0.2015, 0.4214, 0.6767], ["C", "2i", 0.3024, 0.9493, 0.1882], ["C", "2i", 0.3899, 0.3898, 0.6623], ["C", "2i", 0.4034, 0.4876, 0.1913], ["C", "2i", 0.42, 0.1393, 0.3893], ["H", "2i", 0.1408, 0.7592, 0.5356], ["H", "2i", 0.1609, 0.7981, 0.1778], ["H", "2i", 0.2302, 0.9938, 0.0775], ["H", "2i", 0.2646, 0.5076, 0.1985], ["H", "2i", 0.3771, 0.361, 0.058], ["H", "2i", 0.4255, 0.9129, 0.1555], ["O", "2i", 0.0659, 0.0179, 0.7912], ["O", "2i", 0.2037, 0.5547, 0.8141], ["O", "2i", 0.3757, 0.7607, 0.5113], ["N", "2i", 0.0182, 0.2649, 0.4981], ["N", "2i", 0.2968, 0.2115, 0.4717]], "relaxed_in": "r²SCAN+rVV10", "starting_structure": "a measured one from the Crystallography Open Database"}, "values": {"electron_mass_mₑ": 4.5, "electron_masses_by_direction_mₑ": {"at 9° from the normal to the ab plane": 2.3, "at 9° from [110]": 5.2, "along [1−10]": 22}, "electron_density_of_states_mass_mₑ": 7.2, "effective_density_of_conduction_states_at_300_K_per_cm3": 4.8e+20, "conduction_bottom_at": "near k = (0.19, −0.32, 0.02)", "distance_to_the_next_conduction_band_eV": 0.28, "hole_mass_mₑ": 18, "hole_masses_by_direction_mₑ": {"at 21° from the normal to the ab plane": 9.8, "at 14° from the normal to the ac plane": 25, "at 17° from a": 41}, "hole_density_of_states_mass_mₑ": 15, "effective_density_of_valence_states_at_300_K_per_cm3": 1.4e+21, "valence_top_at": "near k = (0.37, 0.07, −0.24)", "distance_to_the_next_valence_band_eV": 0.17}, "ground_state": {"method": "r²SCAN+rVV10", "program": "dft", "energy_above_hull_meV_per_atom": 199, "magnetic_order": "none"}, "notes_on_the_results": {"notes": ["The remaining notes are on the crystal's structure and ground state.", "Its volume ends 5% smaller than in the measured structure from which it began. The calculation leaves out thermal and zero-point expansion."], "on_the_method": {"known_error": "We have no test on crystals of molecules or on bands as narrow as its electrons' and holes', whose masses depend strongly on the functional, and whose real carriers often hop as small polarons."}}, "run_times": {"this_property": ["r²SCAN+rVV10 single point with band energies, 6 runs (34 atoms, 36 k-points): from 6 s (bands at 14 k-points) to 22 s (bands at 320 k-points) on 16 vCPUs (AMD EPYC), summing to 79 s.", "BoltzTraP2, band interpolation and Boltzmann transport (34 atoms, 6 bands, 389 irreducible k-points): 13 s on 4 vCPUs (AMD EPYC).", "Together these used 22 vCPU-minutes."]}}